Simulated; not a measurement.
{"title": "the first reaction of F₂ near the Ge–Si back bond of (*Ge)(*Si)GeF₂, on Si₀.₅Ge₀.₅(100)-(2×1), with one F on each dimer atom (after 1 F₂), at site 5", "sort": "an etchant's first reaction at a bond", "process": "chemical etching, by neutral molecules or atoms in a vacuum, with no ions, light or solvent", "equation": "the surface + F₂(g) → F (on a further Ge41 and a further Ge56) + F (on the site's own Ge54), with the surface's Ge41–Ge56 parted", "notation": "A star marks an atom that is bound to the rest of the solid, a dot a dangling bond, and (g) one molecule or atom in the gas.", "surface": "Si₀.₅Ge₀.₅(100)-(2×1), with one F on each dimer atom. It was made from the H-ended face, with F in place of each H. The surface had already been through (*Ge)(*Si)(*SiF)GeF + F₂(g) → (*Ge)(*Si)GeF₂ + *SiF₂. Each earlier step gave the lowest such product that a search found, whatever its barrier.", "molecules": ["F₂, fluorine"], "method": {"slab": "The slab was cut from the bulk crystal, with 7 atomic layers and an H-capped back. The lowest 2 layers and their H are held. For this record DFT relaxed all but the 32 held atoms of the slab's 82 (Ge₂₈Si₂₈H₁₆F₁₀), in a periodic cell of 11.07 by 11.07 Å at 90° (1.22 nm²) that is 25 Å high. The cell's sides and the held atoms' places were set beforehand, with our DFT code, another plane-wave PAW code.", "dft": "Plane-wave PAW DFT in VASP 6.6.1, with a cutoff of 500 eV, a 2×2 mesh of k-points shifted from Γ by 0.5 and 0.5 of a step, Gaussian smearing of 0.01 eV and a dipole correction. Each gas is one molecule in a box, at the same cutoff. The PAW datasets are VASP's F_GW_new, Ge_GW, Ge_d, H_GW and Si, whose projectors are applied in real space on slabs. Of an element's two, the one with the d shell as valence is for its atoms in the bonds that the search named, those that leave, those bound to N, O or F before the step, and a gas's. Structures were converged on r²SCAN+rVV10's own forces, to 0.03 eV/Å unless a doubt says otherwise, by our optimiser, in which a learned potential only chooses the next point. Each energy is then a single point from a fresh start, with its total moment held at a whole number. Where a closed shell on a slab had orbitals that polarise easily, or a narrow gap, a start with opposed moments was tried too, and a triplet if that won, if the gap was narrow or, in r²SCAN+rVV10, if one atom had filled and empty levels close together. A molecule with a small gap was tried at other total moments. Other methods began from r²SCAN+rVV10's moments, and on a slab kept an open shell's total. The lowest state is given, and that search can miss a lower one. The values in HSE06-D3(BJ), rev-vdW-DF2 and RPBE are such single points on r²SCAN+rVV10's structures, and not those methods' own minima or saddles. RPBE has no dispersion term, so can put a state that dispersion binds, as it does a large adsorbed molecule, far too high. Short launches in RPBE start each run, seed its spins, and print the charges of r²SCAN+rVV10's orbitals, which they then hold still. Their energies and forces, of which VASP can warn, aren't used. HSE06's exact exchange is on VASP's coarser grid (PRECFOCK = Fast), which by an estimate puts about 1% of such cases off by 0.02 to 0.05 eV, or over 10% of a small value.", "search": "Paths were searched with the potential PET-MAD (PET-MAD-S 1.6, learned from r²SCAN without spin), with D3(BJ) added. From 3 choices of reacting atoms it relaxed 111 poses with the bonds half made, tried to climb from 20 of them to saddles, and drove the bonds from 10 other starts, and found 10 paths, repeats included. The choices were of these sorts: end on; side on. 3 of the lowest paths were then tried in DFT. The record gives one that runs downhill from the gas if there is one, and otherwise the lowest, preferring those without side reactions. A lower path, or another reaction altogether, may exist. Any barrier between the gas and the path's start wasn't searched for in DFT. Beside those counts, a second search from 40 new starts, with another learned potential, offered DFT no further path. Paths that begin after some other reaction were refused. DFT also relaxed an adsorbed form that an earlier search had met on this surface, for this step or another. That gave the adsorbed complex.", "zero_point_terms": "They are harmonic, from the vibrations of 7 atoms at and around the reacting bonds, with all the others held. DFT's are from central differences of 0.03 Å, which soften the turning of an X–H, so that a free H₂'s or HF's reads up to about 200i cm⁻¹. "}, "known_errors": ["Where 17 saddles from the same search were set against experiments, mostly for small molecules on silicon and metals, r²SCAN+rVV10's energy from the gas was off by 0.38 eV on average (70% of their mean size), and too low in 16. Against seven measured activation energies of eliminations from silanes, halodisilanes and germanes in the gas, r²SCAN+rVV10 with zero-point terms was off by 0.18 eV on average (8%), and missed our mark on the changes between like reactions (0.28 eV off, or about 100% of their mean size). On those molecules ωB97M-V (7%) and CCSD(T) (5%) met our marks. The highest step of one atom's removal didn't predict the measured activation energies of eight whole etches of Si and SiO₂, and missed our mark. Three of those, all by halogens or their atoms, had a stage for which no path to a stable product was found, and the other five were off by 0.8 eV on average (about 80%). These checks, and any counts of repeated searches, are from calculations in our DFT code, another code. The quickest 26 of 28 steps that were searched afresh in both codes had the same sort of outcome, though in one a search found only a part of the path. Their r²SCAN+rVV10 barriers and other energies differed by a mean 0.018 eV (under 2%), and by at most 0.05 eV but for two reaction energies (0.13 and 0.28 eV), whose searches probably found different products. The other 2 weren't compared.", "In a random 44 steps with a whole barrier, a harder search from another seed moved that by a mean 0.04 eV (3%), and lowered no highest saddle by over 0.05 eV, but in two it found only a barrier 0.3 or 0.5 eV (5 or 48%) higher. Of eight with a partial or stray path, it lowered one by 1.05 eV (75% of those barriers' mean). Of 11 with no barrier, it gave a saddle in one. ", "Energies are electronic ones, extrapolated to no smearing, with no zero-point, thermal or entropy terms and no spin–orbit coupling. They hold for this slab and coverage, and the slab's size wasn't varied for this case.", "A surface that earlier steps prepared may not be in its lowest form. ", "Only this bond was searched, so the etchant may react more easily at another. "], "doubts": ["The alloy is one random arrangement, with each layer half Ge and every dimer Si–Ge, whereas Ge gathers at a real face.", "Some of these results are doubtful; see the notes after them."], "reacting_bonds": {"mechanism_searched": "A search for the cleavage of just this bond found no path from the whole etchant and surface. So this one asked only for one F–F bond's parting beside it, and the equation tells what followed.", "how_the_search_began": "end on", "bonds_to_break": ["F83–F84"], "pairs_that_the_search_drew_together": ["Ge54–F83"]}, "outcome": "No barrier was found along this path. DFT followed it downhill to the reacted state. It starts 0.11 eV below the reactants apart, with the gas's nearest atom 3.0 Å from one of the surface's. The gas can also stay whole, as the adsorbed complex, and the barrier from that is unknown.", "values": [{"quantity": "barrier from the path's start to its end", "definition": "No saddle was found, in r²SCAN+rVV10. The other methods didn't test that.", "eV": {"r²SCAN+rVV10": 0.0}}, {"quantity": "adsorption energy", "definition": "The energy of the adsorbed complex less that of the reactants apart. It's negative where the gas binds, before it reacts. Only places near the reacting sites were searched.", "eV": {"r²SCAN+rVV10": -0.25, "HSE06-D3(BJ)": -0.04, "rev-vdW-DF2": -0.18, "RPBE": 0.17}, "agreement": "The slab's 3 methods with dispersion agree on the sign, and span 0.21 eV, or 84% of r²SCAN+rVV10's value. RPBE, without dispersion, has the opposite sign to r²SCAN+rVV10.", "zero_point_term_to_add_eV": {"r²SCAN+rVV10": 0.03}}, {"quantity": "reaction energy"}], "notes": ["It then tried the proposed paths whose products the potential put lower. It was less sound or not clearly better, so this record gives the first."], "states": {"about": "All of these are r²SCAN+rVV10's, unless a key names another method. An atom's number is its place in the cell, and a bonded neighbour is any atom within about 1.3 times the sum of the covalent radii, which at a saddle can be a mere contact. Energies count from the surface before the step, with any arriving gas far away. A slab's gap and edges are those of the whole thin slab at its k-points, surface states and underside included, so they aren't the material's own. Those points omit Γ, so they can overstate even the slab's gap, and serve only to compare states. Where a molecule has no bound empty level, its LUMO is a state of its box. The dipole is the whole cell's, and is positive where its positive end is on top. Bader's charges are left out where their basins were doubtful, and on a slab with covalent bonds between like atoms, where their signs can mislead. Hirshfeld's are on another scale, and are usually several times smaller. ", "in_order": [{"state": "the surface before the step", "is": "a minimum", "bonded_neighbours_Å": {"Ge54": "F81 1.72, F78 1.78, Si43 2.40, Ge46 2.43"}, "hirshfeld_charges_e": {"Ge54": 0.36}, "gap_eV": {"r²SCAN+rVV10": 1.49, "HSE06-D3(BJ)": 1.91}, "band_edges_from_the_vacuum_eV": {"r²SCAN+rVV10": {"highest_filled": -7.05, "lowest_empty": -5.56}, "HSE06-D3(BJ)": {"highest_filled": -7.36, "lowest_empty": -5.45}}, "dipole_e_Å": -1.42}, {"state": "the arriving gas", "is": "a molecule of F₂", "lengths_Å": {"F83–F84": 1.4}, "bonded_neighbours_Å": {"F83": "F84 1.40", "F84": "F83 1.40"}, "hirshfeld_charges_e": {"F83": 0.0, "F84": 0.0}, "homo_lumo_gap_eV": {"r²SCAN+rVV10": 4.66, "HSE06-D3(BJ)": 7.13}}, {"state": "the adsorbed complex", "is": "a minimum off the path, the lowest that was found with the gas whole, which may lie at another site", "energy_eV": -0.25, "lengths_Å": {"F83–F84": 1.42, "F84–F80": 2.38, "F83–Ge54": 3.04}, "bonded_neighbours_Å": {"Ge54": "F81 1.73, F78 1.78, Si43 2.39, Ge46 2.44", "F80": "Ge56 1.75", "F83": "F84 1.42", "F84": "F83 1.42"}, "hirshfeld_charges_e": {"Ge54": 0.34, "F80": -0.22, "F83": 0.02, "F84": 0.02}, "gap_eV": {"r²SCAN+rVV10": 1.08, "HSE06-D3(BJ)": 1.91}, "dipole_e_Å": -1.4}, {"state": "the path's start", "is": "no minimum, but the point from which DFT's free relaxation began, as the potential's search placed it", "energy_eV": -0.11, "lengths_Å": {"F83–F84": 1.4, "Ge54–F83": 4.0}}, {"state": "the path's end", "is": "a minimum", "lengths_Å": {"F83–F84": 2.8, "Ge54–F83": 4.54}, "bonded_neighbours_Å": {"Ge54": "F81 1.72, F84 1.80, F78 1.82, Si43 2.46, Ge46 2.57", "F83": "Ge56 1.88, Ge41 1.97", "F84": "Ge54 1.80"}, "hirshfeld_charges_e": {"Ge54": 0.4, "F83": -0.13, "F84": -0.22}, "gap_eV": {"r²SCAN+rVV10": 1.17, "HSE06-D3(BJ)": 1.56}, "dipole_e_Å": -1.53, "other_bonds_since_the_reactants": "Ge41–F83, Ge54–F84 and Ge56–F83 formed, and Ge41–Ge56 parted"}]}, "structures": {"about": "Positions in Å of the reacting groups and the atoms that hold them, with the vacuum along +z. The minima and saddles are r²SCAN+rVV10's. The slab is periodic in its plane, so two bonded atoms may be printed a cell apart.", "the path's start": "Ge41 4.22 4.11 14.00; Si43 4.16 9.79 13.84; Ge46 1.27 6.90 13.97; Ge54 2.94 8.20 15.16; Ge56 3.26 13.25 15.14; F78 4.20 6.96 15.37; F81 2.66 8.57 16.82; F83 3.29 5.64 18.21; F84 2.24 5.12 18.98", "the path's end": "Ge41 4.36 4.42 13.84; Si43 4.15 9.68 13.85; Ge46 1.36 7.08 14.08; Ge54 3.33 7.99 15.45; Ge56 3.10 12.69 15.41; F78 5.12 8.01 15.79; F81 2.74 8.64 16.93; F83 3.50 3.46 15.33; F84 3.40 6.22 15.77"}, "notes_on_the_results": {"doubts": ["By the path's end, Ge41–Ge56 parted too. The search didn't ask for that, and the energies include it."]}, "run_times": ["r²SCAN+rVV10 relaxation in VASP, with the learned potential PET-MAD choosing the steps, 2 runs (80 atoms): 588 to 667 s each on 16 vCPUs (AMD EPYC).", "r²SCAN+rVV10 single point in VASP, after a rough start in RPBE, 15 runs (80 to 84 atoms): 205 to 615 s each on 32 vCPUs (AMD EPYC, Intel Xeon).", "search for the lowest product with the learned potential PET-MAD and D3(BJ), 2 runs (82 to 84 atoms): 184 to 332 s each on 16 vCPUs (AMD EPYC).", "r²SCAN+rVV10 relaxation of a molecule in VASP, with the learned potential PET-MAD choosing the steps (2 atoms): 123 s on 8 vCPUs (AMD EPYC).", "r²SCAN+rVV10 single point of a molecule in VASP, after a rough start in RPBE (2 atoms): 95 s on 8 vCPUs (AMD EPYC).", "r²SCAN+rVV10 relaxation in VASP, with the learned potential PET-MAD choosing the steps, 8 runs (82 to 84 atoms): 368 to 1,168 s each on 32 vCPUs (AMD EPYC, Intel Xeon).", "relaxations with the learned potential PET-MAD and D3(BJ) (82 atoms): 133 s on 8 vCPUs (AMD EPYC).", "search for the step's paths with the learned potential PET-MAD and D3(BJ), 2 runs (84 atoms): 1,951 to 3,121 s each on 16 vCPUs (AMD EPYC, Intel Xeon).", "starts for a second search with the learned potential PET-MAD and D3(BJ), 2 runs (84 atoms): 221 to 226 s each on 8 vCPUs (AMD EPYC).", "searches for saddles and their ends with a learned potential, and not DFT, 2 runs (84 atoms): 113 to 202 s each on one shared H100.", "rev-vdW-DF2 single point of a molecule in VASP, after a rough start in RPBE (2 atoms): 82 s on 8 vCPUs (AMD EPYC).", "RPBE single point of a molecule in VASP, after a rough start in RPBE (2 atoms): 48 s on 8 vCPUs (AMD EPYC).", "HSE06-D3(BJ) single point of a molecule in VASP, after a rough start in RPBE (2 atoms): 30 s on 8 vCPUs (AMD EPYC).", "rev-vdW-DF2 single point in VASP, after a rough start in RPBE, 8 runs (82 to 84 atoms): 258 to 2,007 s each on 16 vCPUs (AMD EPYC, Intel Xeon).", "RPBE single point in VASP, after a rough start in RPBE, 8 runs (82 to 84 atoms): 161 to 968 s each on 16 vCPUs (AMD EPYC, Intel Xeon).", "HSE06-D3(BJ) single point in VASP, after a rough start in RPBE, 8 runs (82 to 84 atoms): 989 to 2,715 s each on 32 vCPUs (AMD EPYC, Intel Xeon).", "r²SCAN+rVV10 force constants by finite differences in VASP, 8 runs (82 to 84 atoms): 2,188 to 7,092 s each on 32 vCPUs (AMD EPYC, Intel Xeon).", "r²SCAN+rVV10 force constants by finite differences in VASP (2 atoms): 323 s on 8 vCPUs (AMD EPYC).", "r²SCAN+rVV10 search for saddles and their ends in VASP, with the learned potential PET-MAD choosing the steps, 2 runs (84 atoms): 12,914 to 30,964 s each on 32 vCPUs (AMD EPYC).", "search for open lines to the bond with the learned potential PET-MAD and D3(BJ) (84 atoms): 323 s on 16 vCPUs (Intel Xeon).", "search for an intact product with the learned potential PET-MAD and D3(BJ) (84 atoms): 231 s on 16 vCPUs (Intel Xeon)."]}